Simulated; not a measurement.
{"property": "core-level binding energies and their shifts (XPS)", "surface": "bare α-Al₂O₃(0001)", "species": "XeF2 (xenon difluoride), adsorbed whole. 1 of its F is bonded to 1 Al of the surface.", "structure_from": "r²SCAN+rVV10 in our DFT code relaxed it, after a search with a learned potential. It's the lowest structure found in which the adsorbate stays whole, but the search also met a lower product of a reaction. In that functional it lies at -1.52 eV from the clean slab and the free adsorbate.", "series": ["Core levels after adsorption of fluorinating gases on bare α-Al₂O₃(0001), changing the gas", "Core levels after adsorption of XeF2 on bare oxides, changing the oxide", "Core levels after adsorption of XeF2 on α-Al₂O₃(0001), changing how the surface is ended"], "slab": "The slab was cut from the bulk crystal, with 4 Al–O₃–Al layers, of which the lowest is held. Its back is bare and relaxed. Here its cell has 56 Al, 84 O, Xe and 2 F in all, on 1.37 nm², which makes 0.73 of the added species per nm².", "definition": "A binding energy is the energy that takes one electron out of that atom's core shell, with the other electrons relaxed and the nuclei held, as in the main line of an X-ray photoelectron spectrum (XPS). It counts from the clean face's vacuum level, with the substrate's own lines held where they are on the clean face, as spectra are aligned in practice. A measured spectrum counts from the sample's Fermi level, and so lies several eV lower, so it's the distances between the lines here, the substrate's included, that compare with one. A shift is this line less the other, so that a positive one is a higher binding energy. Its initial-state part is the change in the depth of the shell's Kohn–Sham level without a hole, and its final-state part is the rest, which is negative where the hole is better screened. Satellites, multiplets and vibrations are left out.", "method": "Plane-wave PAW DFT in VASP 6.6.1, in r²SCAN, HSE06 and PBEsol, all on that one structure, with a cutoff of 450 eV, real-space projectors, Gaussian smearing of 0.05 eV, the Γ point, and the Coulomb kernel cut off across the vacuum. The PAW files are Al_GW, O, Xe_GW and F. Each energy is the difference of two self-consistent total energies, with and without the hole (ΔSCF). The hole is spherical and has no spin, and the rest of the core is frozen. The runs have no spin. The electron leaves the slab. Our own classical correction turns the thin slab, with a hole in every cell, into a thick solid with one hole. It treats the hole as a charge in a layered dielectric (after Komsa and Pasquarello, Phys. Rev. Lett. 110, 095505, 2013), whose permittivity is the slab's own answer to a field in r²SCAN. With a hole the bands' fillings are held, with few or no empty bands, so VASP's warnings of too few bands and of their order are expected. The energy is minimised until a step gains under 3 meV, or for at most 16 steps (twice, if those still gain over 30), in PBEsol from the ground state's orbitals, and then in each other functional from the last one's. That aims at the state which grows out of the ground state, though where the hole pulls an empty level down, electrons can drift into it. Charges are Bader's, from critic2, and count the hole's own. They're only a rough guide to a shift, since a hole makes its atom's basin swell, and the border between two atoms of one element moves easily. So a species' gain of Bader electrons overstates what the hole draws from the slab, most of all where its atom is bonded to the surface. A bond here is a distance within about 0.4 Å of the sum of two covalent radii.", "scale": "The calculation gives only differences, so each functional is made to match one measured line of each element, which no shift depends on: F 1s at 694.31 eV in HF gas (as given by Beach, 1985); Xe 3d5/2 at 676.7 eV in Xe gas (as given by Schippers et al., 2014); Al 2p3/2 at 72.7 eV from the Fermi level in aluminium (as given by Preobrajenski et al., 2021), with HSE06 made to match r²SCAN on AlCl3 gas instead; O 1s at 539.9 eV in H2O gas (as given by Ozaki et al., 2016). ", "known_errors": "Our lab check was on OH, water and small molecules on oxides, half of them on TiO₂. r²SCAN missed 14 measured shifts between two lines of one element in one sample by 0.30 eV on average, or 11% of their mean size (HSE06 by 0.31 eV and PBEsol by 0.29 eV), and by 1.1 at most, and had the right sign in 14 of the 14 of 0.2 eV or more. It missed 4 distances between lines of unlike elements by 0.34 eV on average, or 0.16% (HSE06 by 0.26 eV and PBEsol by 0.53 eV), and by 0.5 at most. That met our own marks. It had no case like this one, with such a species on this sort of substrate, so these values' errors may be larger. The scale of Al is set in a metallic crystal, and carries over to other materials less well. On such scales r²SCAN's binding energies of gases were off from measurements by -0.1 to +0.1 eV for Sn, -1.2 to -0.3 eV for Ti, -1.1 to -0.3 eV for Cr, +0.3 to +0.4 eV for Fe and +0.2 to +0.9 eV for Co (at most 0.3%), and no other element was tested. A distance between such a line and another element's has that error too, and shifts between like compounds should be surer. On the molecules by which we chose the PAW files, r²SCAN's shifts differed on average from those of all-electron PySCF, whose whole core relaxes, by 0.03 eV for F (3%; 8 molecules; 0.01 eV in the final-state part alone), 0.04 eV for Xe (1%; 2 molecules; 0.05 eV in the final-state part alone), 0.15 eV for Al (6%; 6 molecules; 0.09 eV in the final-state part alone) and 0.03 eV for O (2%; 8 molecules; 0.05 eV in the final-state part alone). In tests on a few insulators and semiconductors, a line moved by 0.03 eV on average and 0.16 at most with the holes twice as far apart, at the same coverage (21 holes, in PBEsol); by 0.03 eV on average and 0.10 at most with a thicker slab (9 holes, in PBEsol); by 0.01 eV on average and 0.08 at most with a finer k-mesh (15 holes, in PBEsol); by 0.03 eV on average and 0.13 at most with a cutoff of 600 eV and exact projectors (9 holes, in r²SCAN). Between our thin slabs of one compound, the distance of the substrate's own lines from each other varies by up to about 0.4 eV (0.7 in SrTiO₃). No shift of a surface species from a free molecule was checked against measurements, and such a one also has the error of the face's vacuum level. The lines are for this coverage, and include the field of the species in the other cells. In three PBEsol tests outside metals, a quarter of the coverage moved a line by 0.14 to 0.37 eV, or 14 to 27% of the species' change to the vacuum level. A line also depends on its structure: bonds 0.02 Å shorter moved one molecule's Hf 4f by 0.22 eV.", "substrate": {"about": "Its own lines are of a hole on one atom near the clean slab's middle, which is only 3 Å under its outermost atoms, moved by their initial-state shifts to the mean of that element's atoms there.", "binding_energy_eV": {"Al 2p3/2": {"r²SCAN": 78.69, "HSE06": 78.57, "PBEsol": 78.47}, "O 1s": {"r²SCAN": 535.34, "HSE06": 535.24, "PBEsol": 535.46}}, "electronic_permittivity_in_the_slab's_middle_in_r²SCAN": 3.2, "change_of_the_vacuum_level_from_the_clean_face's_in_r²SCAN_eV": -0.01}, "lines": [{"line": "F 1s", "atom": "F1", "which_is": "F in XeF2, bonded to Xe, and to Al of the surface", "atoms_like_it_with_itself": 1, "bond_lengths_ang": {"Xe": [2.24], "surface Al": [1.79]}, "height_over_the_clean_face's_outermost_heavy_atom_ang": 2.1, "rerun": "So r²SCAN and HSE06 were run again from r²SCAN's own ground state, which stops sooner, with less of that transfer, and those are the values here. Where a transfer is real, the first value may be the better one. PBEsol's correction for the images takes the new dipole too. At first r²SCAN gave 690.69 eV.", "doubt": "Its energy was slow to settle, probably as electrons drifted into a level that the hole pulls down. So every functional's value may include some or all of that transfer, and a measured line may be split, or lie higher. ", "binding_energy_eV": {"r²SCAN": 690.87, "HSE06": 690.95, "PBEsol": 690.82}, "shifts": [{"from": "free XeF2's F bonded to Xe", "eV": {"r²SCAN": -0.47, "HSE06": -0.27, "PBEsol": -0.64}, "initial-state_part_in_r²SCAN_eV": 0.68, "final-state_part_in_r²SCAN_eV": -1.15}], "in_r²SCAN": {"bader_charge_without_and_with_the_hole_e": [-0.75, -0.03], "species'_gain_of_bader_electrons_with_the_hole": 0.36, "correction_for_the_hole's_images_already_included_eV": 2.31}}, {"line": "Xe 3d5/2", "atom": "Xe2", "which_is": "Xe in XeF2, bonded to 2 F", "atoms_like_it_with_itself": 1, "bond_lengths_ang": {"F": [1.95, 2.24]}, "height_over_the_clean_face's_outermost_heavy_atom_ang": 2.5, "binding_energy_eV": {"r²SCAN": null, "HSE06": null, "PBEsol": null}}, {"line": "F 1s", "atom": "F3", "which_is": "F in XeF2, bonded to Xe", "atoms_like_it_with_itself": 1, "bond_lengths_ang": {"Xe": [1.95]}, "height_over_the_clean_face's_outermost_heavy_atom_ang": 3.2, "binding_energy_eV": {"r²SCAN": null, "HSE06": null, "PBEsol": null}}, {"line": "Al 2p3/2", "atom": "Al4", "which_is": "surface Al bonded to 3 O, and to F of the species", "atoms_like_it_with_itself": 1, "bond_lengths_ang": {"O": [1.71, 1.71, 1.74], "species F": [1.79]}, "height_over_the_clean_face's_outermost_heavy_atom_ang": 0.3, "binding_energy_eV": {"r²SCAN": 78.53, "HSE06": 78.48, "PBEsol": 78.44}, "shifts": [{"from": "the substrate's own line", "eV": {"r²SCAN": -0.16, "HSE06": -0.09, "PBEsol": -0.04}, "initial-state_part_in_r²SCAN_eV": -0.59, "final-state_part_in_r²SCAN_eV": 0.43}], "in_r²SCAN": {"bader_charge_without_and_with_the_hole_e": [2.49, 3.0], "correction_for_the_hole's_images_already_included_eV": 2.21}}], "agreement_of_the_functionals": {"shifts_whose_sign_they_agree_on": 1, "shifts_whose_sign_they_disagree_on": 0, "other_shifts_within_0.1_eV_of_zero_in_one_or_more": 1, "their_mean_span": "0.25 eV, or 78% of the shifts' mean size"}, "clean_face's_top_atoms'_binding_energies_in_r²SCAN_eV": ["Al bonded to 3 O, 0.0 Å deep: 79.04", "Al bonded to 6 O, 1.0 Å deep: 78.19", "Al bonded to 6 O, 1.3 Å deep: 78.65"], "structure": {"about": "In Å, with z along the outward normal. The atoms with lines are numbered, and the rest of the species and the slab's nearest atoms follow.", "cell_ang": [[12.576, 0.0, 0.0], [-6.288, 10.891, 0.0], [0.0, 0.0, 20.0]], "atoms": ["F1 0.00 0.00 0.00", "Xe2 1.89 -1.14 0.40", "F3 3.44 -2.12 1.09", "Al4 -0.31 0.18 -1.75", "O -0.56 1.79 -2.25", "O -1.56 -0.88 -2.26", "O 1.23 -0.41 -2.29", "Al -2.07 2.22 -3.10", "Al -1.18 -2.40 -3.10", "Al 2.39 0.69 -3.10", "O -3.21 1.13 -2.23", "O 2.00 2.20 -2.22", "O -1.82 0.79 -4.41", "O 0.33 -2.84 -2.21", "O 1.03 1.16 -4.40", "O 2.90 -2.44 -2.26", "O -0.07 -1.48 -4.41", "Al -2.96 -0.35 -3.38", "Al 0.60 2.73 -3.37", "Al 1.48 -1.91 -3.39", "Al -0.29 0.16 -5.25"]}, "run_times": ["the ground state of a slab in VASP, in PBEsol and then r²SCAN and then HSE06, with its answer to a field (143 atoms): 1,650 s on 16 vCPUs (AMD EPYC).", "a core hole of a slab in VASP, in PBEsol and then r²SCAN and then HSE06, 4 runs (143 atoms): 1,243 to 2,865 s each on 16 vCPUs (AMD EPYC).", "a core hole of a slab in VASP, in r²SCAN and then HSE06 (143 atoms): 2,017 s on 16 vCPUs (AMD EPYC)."]}